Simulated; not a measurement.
{"formula": "Mg2VNi3Bi3", "space_group": "Cc", "property": "altermagnetism and spin splitting", "method": {"name": "r²SCAN", "program": "dft", "known_error": "Its classing of a given order agreed with a second analysis for all 137 antiferromagnets in our tests, so it is as sure as the calculated order and structure."}, "notes": ["These values belong to the calculated collinear order, which may well not be the real one, and another order would have others.", "The values leave out spin–orbit coupling.", "The remaining notes are on the crystal's structure and ground state.", "Without spin–orbit coupling, the gap in r²SCAN of a compound of Pb, Bi or Po can be far wider than the real one, as it is in PbTe and Bi₂Te₃.", "r²SCAN can choose the wrong magnetic order, or give one to a crystal that really has none."], "caution": "The crystal's structure or ground state is in some doubt; see the notes after the results.", "values": {"is_altermagnet": false, "largest_spin_moment_within_a_sphere_μB": 1.62, "best_other_order_less_best_altermagnet_meV_per_magnetic_atom": -11}, "structure": {"cell": {"a": 7.498, "b": 12.977, "c": 7.493, "beta": 109.42}, "sites": [["Mg", "4a", 0, 0.0832, 0], ["Mg", "4a", 0.0062, 0.2501, 0.5002], ["V", "4a", 0.0079, 0.4162, 0.0063], ["Ni", "4a", 0.3602, 0.4161, 0.1213], ["Ni", "4a", 0.3866, 0.2401, 0.6213], ["Ni", "4a", 0.3898, 0.0754, 0.1362], ["Bi", "4a", 0.2509, 0.0824, 0.7561], ["Bi", "4a", 0.2553, 0.4137, 0.7491], ["Bi", "4a", 0.2571, 0.2463, 0.2504]], "relaxed_in": "r²SCAN", "starting_structure": "a calculated one from the Open Quantum Materials Database"}, "ground_state": {"method": "r²SCAN", "program": "dft", "energy_above_hull_meV_per_atom": 66, "magnetic_order": "antiferromagnetic"}, "notes_on_the_results": {"notes": ["In the calculated order, spins are opposed in all of the V–V pairs at 4.33 Å and in half at 6.11 Å. The real crystal's pattern can be another.", "It isn't an altermagnet, since a translation takes one spin's atoms to the other's, which makes the two spins' bands the same at every k-point. Of the orders that were searched, the best altermagnet lies 11 meV per V higher. That compares the best order of each sort on the structure and k-points of the search's rougher runs, and so leaves out what each gains by relaxing.", "The remaining notes are on the crystal's structure and ground state.", "The ground state's band edges weren't searched for again with spin–orbit coupling, so its gap with that may be too wide."]}}